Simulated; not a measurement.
{"formula": "Nb4Fe2In5", "space_group": "P2/m", "property": "Bader charges", "method": {"name": "r²SCAN, with Bader's analysis of the density", "program": "our DFT code", "known_error": "In our tests on over 100 crystals, our DFT code's and VASP's mean charges of an element differed by 0.01 e in the median, and by about 0.3 e at most, in perchlorates, where our DFT code's match a calculation with all the electrons."}, "notes": ["Sites are numbered by element in the order of the structure's list, and are given only where an element's atoms differ by 0.05 e or more.", "A Bader charge is not an oxidation state: in a salt it's usually smaller, and in an alloy it also counts how the atoms share the space.", "Our own script averages the atoms' charges, and gives any maximum of the density on a bond between two like atoms of a non-metal or metalloid to those atoms.", "Electrons between the atoms, as in an electride, count as an atom's unless the density has a maximum there.", "The remaining notes are on the crystal's structure and ground state.", "r²SCAN puts the magnetic metals Cr, Fe and Co too low in energy beside many of their compounds, so one that has been made can seem unstable, most of all where that element is among its competing phases.", "r²SCAN can give a metal moments that are too large, or that the real one lacks, and can choose the wrong order."], "structure": {"cell": {"a": 7.331, "b": 3.123, "c": 9.003, "beta": 94.89}, "sites": [["Nb", "2m", 0.3127, 0, 0.1553], ["Nb", "2m", 0.2952, 0, 0.5613], ["Fe", "2n", 0.4288, 0.5, 0.3669], ["In", "1b", 0, 0.5, 0], ["In", "2n", 0.0411, 0.5, 0.3329], ["In", "2n", 0.3441, 0.5, 0.8597]], "relaxed_in": "r²SCAN", "starting_structure": "a calculated one from the Alexandria database"}, "values": {"mean_charges_e": {"Nb": 0.71, "Fe": -0.69, "In": -0.29}, "charges_of_unlike_sites_e": {"Nb1": 0.66, "Nb2": 0.75}, "mean_basin_volumes_Å3": {"Nb": 16.8, "Fe": 14.0, "In": 22.1}}, "ground_state": {"method": "r²SCAN", "program": "our DFT code", "energy_above_hull_meV_per_atom": 75, "magnetic_order": "antiferromagnetic"}, "run_times": {"this_property": ["Our DFT code, r²SCAN single point with Bader charges (22 atoms, 234 k-points, spin-polarised): 84 s on 16 vCPUs (AMD EPYC)."]}}